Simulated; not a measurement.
{"formula": "CsTl2MnBr6", "space_group": "P2_1/c", "property": "Bader charges", "method": {"name": "r²SCAN+U+rVV10 (U = 1.7 eV on Mn), with Bader's analysis of the density", "program": "our DFT code", "known_error": "In our tests on over 100 crystals, our DFT code's and VASP's mean charges of an element differed by 0.01 e in the median, and by about 0.3 e at most, in perchlorates, where our DFT code's match a calculation with all the electrons."}, "notes": ["Sites are numbered by element in the order of the structure's list, and are given only where an element's atoms differ by 0.05 e or more.", "A Bader charge is not an oxidation state: in a salt it's usually smaller, and in an alloy it also counts how the atoms share the space.", "Our own script averages the atoms' charges, and gives any maximum of the density on a bond between two like atoms of a non-metal or metalloid to those atoms.", "The values leave out spin–orbit coupling.", "The remaining notes are on the crystal's structure and ground state.", "In our tests on five chlorides and bromides, the gap in r²SCAN with a U was up to 1.5 eV too narrow.", "r²SCAN+U+rVV10 can choose the wrong magnetic order, or give one to a crystal that really has none."], "caution": "The crystal's structure or ground state is in some doubt; see the notes after the results.", "values": {"mean_charges_e": {"Cs": 0.86, "Tl": 0.67, "Mn": 1.43, "Br": -0.6}, "charges_of_unlike_sites_e": {"Br1": -0.66, "Br2": -0.58, "Br3": -0.57}, "mean_basin_volumes_Å3": {"Cs": 40.4, "Tl": 33.2, "Mn": 10.9, "Br": 36.6}}, "structure": {"cell": {"a": 7.558, "b": 9.168, "c": 11.744, "beta": 122.26}, "sites": [["Cs", "2a", 0, 0, 0], ["Tl", "4e", 0.2093, 0.0473, 0.739], ["Mn", "2d", 0.5, 0, 0.5], ["Br", "4e", 0.1684, 0.1543, 0.476], ["Br", "4e", 0.2462, 0.6927, 0.8492], ["Br", "4e", 0.4614, 0.1338, 0.3025]], "relaxed_in": "r²SCAN+U+rVV10 (U = 1.7 eV on Mn)", "starting_structure": "a calculated one from the Alexandria database"}, "ground_state": {"method": "r²SCAN+U+rVV10", "program": "our DFT code", "energy_above_hull_meV_per_atom": 104, "magnetic_order": "ferromagnetic"}, "notes_on_the_results": {"notes": ["The basins leave out 2% of the cell, where the density is under 0.001 electrons per bohr³.", "The remaining notes are on the crystal's structure and ground state.", "The crystal's relaxation moved far from the starting structure."]}, "run_times": {"this_property": ["Our DFT code, r²SCAN+U+rVV10 single point with Bader charges (20 atoms, 72 k-points, spin-polarised): 1.9 min on 16 vCPUs (Intel Xeon)."]}}